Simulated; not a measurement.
{"what": "Modifying a surface, as before an etch: OH replaced by F, on hydroxylated monoclinic ZrO₂(-111), with 4.5 bridging OH per nm²", "coverage": "1 exchange in the cell, which is 0.8 per nm², or 1/3 for each (1×1) cell of the unreconstructed face", "series": "The coverage changes, through 1, 2, 4 and 6 in the cell.", "method": "Plane-wave PAW DFT in our DFT code, with a smooth cutoff centred on 570 eV, a Γ-centred 2×2 mesh, a dipole correction, and Gaussian smearing of 0.02 eV, extrapolated to zero. Slabs and gases were relaxed in r²SCAN+rVV10. RPBE, rev-vdW-DF2 and HSE06 are single points on the r²SCAN+rVV10 structures and lattice, and of those only rev-vdW-DF2 has dispersion. The cell keeps the untreated lattice, so a modified layer can be strained. Energies have no zero-point, thermal or spin–orbit terms, and none is a barrier. Each slab's energy had a search for lower electronic states, spin-polarised ones included (a lighter one in HSE06). Each gas is the lowest of a few shapes, in each functional's own lowest spin, which needn't be the measured ground state.", "starting_surface": "Zr₃₆H₁₂O₇₈, over 133.1 Å². The slab was cut from the bulk crystal, with 3 trilayers, of which the lowest is held. Water was split on it, at places that were sought with the learned potential PET-MAD and ranked in r²SCAN+rVV10. Its back has the same ending, which is held too. Every OH bridges two Zr, whereas half of those on the like face of HfO₂ are terminal, so the two differ in their sites as well as their cation.", "search": "Basin hopping with short anneals, on the learned potentials PET-MAD-XS and PET-MAD-S (1.6), which have no spin, tried 4,622 structures, with the added atoms on the surface, in its bonds and beneath it. The lowest structures on like materials and with other added elements were also tried here, first on a learned potential. The surface's own atoms could move, but none was added or lost beyond the exchange, which fixes only the net composition. A structure didn't count if a molecule had come off (but for a hydride that hydrogen bonds hold), if two like added atoms had bonded, if one lay among the held atoms, or if it stood over 6 Å above the starting top. DFT calculated 16 of them and relaxed 14, with PET-MAD-S choosing the optimiser's steps. The lowest in this cell needn't be the real surface's form, nor one that it can reach.", "known_errors": "This surface's values haven't been checked against measurements. On elemental metals, r²SCAN+rVV10 overbound 14 measured adatoms by a mean 12% of their bonds (0.41 eV), and RPBE erred by 5%. Against nine measured enthalpies of reactions among main-group gases, the bare electronic energies were off by a mean 2% (0.16 eV) in r²SCAN+rVV10, 8% in RPBE, 5% in rev-vdW-DF2 and 2% in HSE06. Against four of tungsten's fluorides, which also lack spin–orbit coupling, r²SCAN+rVV10 overbound by a mean 7% (0.9 eV). Removal energies haven't been checked against measurements, and aren't etch rates. They can jump by several eV between coverages, with how well the hole heals. Of about 1,600 whose remaining atoms another calculation also reached, a fifth were over 10% lower with the rest in its lowest known form. RPBE's removal energies can be far below the others'. In one test each on Si, TiN and HfO₂, relaxing the slabs in RPBE at its own volume raised them by 1, 5 and 19% (up to 0.65 eV), which closed under a fifth of that difference. A second search, twice as hard and from another seed, ended over 0.05 eV a cell above or below the first in 3 of 78 plain overlayers, and in 33 of 76 rebuilt layers. Those 33 differed by a median 3% of the mean reaction energy (0.04 eV), and four by over 10%. On the same structures and one k-point, VASP differed from our DFT code by a mean 0.7% in both 173 reaction energies (0.01 eV) and 100 removal energies (0.03 eV).", "lowest_structure_in_r²SCAN+rVV10": "The added atoms lie on the surface, and break none of its back bonds.", "reaction_energies_eV (negative is downhill)": [{"reaction": "OH(surface) + HF(g) → F(surface) + H₂O(g)", "mean_from_the_starting_surface": {"r²SCAN+rVV10": -0.56, "RPBE": -0.76, "rev-vdW-DF2": -0.55, "HSE06": -0.67}, "methods_on_its_sign": "they agree"}, {"reaction": "OH(surface) + 1/2 F₂(g) → F(surface) + 1/2 O₂(g) + 1/2 H₂(g)", "mean_from_the_starting_surface": {"r²SCAN+rVV10": -0.88, "RPBE": -1.1, "rev-vdW-DF2": -0.84, "HSE06": -0.96}, "methods_on_its_sign": "they agree"}], "the_modified_layer": {"about": "All in r²SCAN+rVV10, as means over each group. For the surface's own atoms, two numbers are the values before and after the modification. Bonds are judged by distance. A back bond joins two of the starting surface's atoms, other than H and terminal groups, and counts as broken once it's 25% longer or another atom has gone into it. ICOHP (more negative for a stronger covalent bond, and not a bond energy) and the bond order ICOBI come from our DFT code's own, still provisional projection, and compare only between bonds of the same elements. Bader's charges are left out where their basins are in doubt. Löwdin's depend on the projection, and show only trends.", "added_atoms": [{"atoms": "1 F, bonded to 1 Zr", "height_over_those_Å": 1.92, "Bader_charge_e": -0.75, "Löwdin_charge_e": -0.5, "F–Zr": {"length_Å": 1.977, "ICOHP_eV": -5.76, "ICOBI": 0.7}}], "lowest_and_highest_added_atom_over_the_starting_top_Å": [-0.11, -0.11], "mean_distance_to_the_nearest_like_added_atom_Å": {"F": 11.97}, "the_surface's_atoms": [{"atoms": "1 Zr, bonded to 1 F of the added atoms", "rise_Å": 0.07, "Bader_charge_e": [2.67, 2.71], "change_of_Löwdin_charge_e": 0.03, "back_bonds_an_atom": {"before": 7.0, "kept": 6.0, "lost_in_the_exchange": 1.0}, "kept_back_bonds": {"to": "O", "length_Å": [2.177, 2.194], "ICOHP_eV": [-3.87, -3.74], "ICOBI": [0.515, 0.483]}}], "broken_back_bonds_in_the_cell": 0}, "levels_eV": {"about": "The edges are the highest filled and lowest empty levels on the mesh, from the vacuum over the top face. The whole slab's are often states of its untreated back, so the upper half's take only levels with a third or more of their weight above about the starting slab's middle, and can jump by 1 eV or more as a level crosses that share. They are a thin slab's, which may be surface states, and aren't the bulk's ionisation energy or electron affinity.", "edges": {"r²SCAN+rVV10": {"before": {"whole_slab": [-6.5, -2.13], "upper_half": [-6.5, -2.13]}, "after": {"whole_slab": [-6.78, -2.44], "upper_half": [-6.78, -2.44]}}, "HSE06": {"before": {"whole_slab": [-7.2, -1.72], "upper_half": [-7.2, -1.72]}, "after": {"whole_slab": [-7.49, -2.04], "upper_half": [-7.49, -2.04]}}}, "rise_of_the_vacuum_level_over_the_held_atoms'_potential": {"r²SCAN+rVV10": 0.33, "RPBE": 0.31, "rev-vdW-DF2": 0.31, "HSE06": 0.34}}, "other_structures": {"others_that_r²SCAN+rVV10_relaxed_to_within_0.01_to_0.2_eV_a_cell": 8, "some_with_other_sites_or_bonds (which needn't be the next lowest)": [{"r²SCAN+rVV10_energy_above_this_one_eV_a_cell": 0.05, "added_atoms": "1 F bonded to 1 Zr. Broken bonds of the surface's own: 1."}]}, "structure": {"about": "Relaxed in r²SCAN+rVV10, in Cartesian Å, and without its 79 deepest atoms.", "cell": [[11.97, 0.0, 0.0], [-4.981, 11.115, 0.0], [0.0, 0.0, 30.0]], "added": ["F 1.88 5.27 12.32"], "others": ["H 1.96 0.22 12.45", "H 8.18 3.89 12.43", "H 0.79 9.31 12.36", "H 7.27 6.90 12.25", "H 0.95 3.38 12.19", "O -2.58 10.58 12.04", "O 8.63 3.14 12.01", "O 1.03 10.04 11.78", "O 0.43 2.69 11.74", "O 6.75 6.28 11.73", "O -2.36 5.49 11.16", "O 4.00 9.08 11.13", "O 3.32 1.81 11.11", "O 4.17 5.37 10.95", "O 6.54 8.89 10.85", "O 9.82 1.49 10.80", "O 5.80 1.53 10.80", "Zr -0.68 11.00 10.79", "O -1.47 8.94 10.78", "Zr -1.36 3.54 10.77", "Zr 5.09 7.25 10.66", "O 0.95 7.55 10.57", "O 0.01 5.12 10.46", "Zr 5.26 10.65 10.42", "Zr 4.58 3.33 10.40", "Zr 2.03 5.71 10.40", "Zr -1.08 6.95 10.36", "O 0.27 0.17 10.35", "Zr 7.74 2.07 10.34", "Zr -3.50 9.51 10.33", "O 6.57 3.91 10.25", "Zr 2.17 9.17 10.08", "Zr 1.50 1.79 10.04", "Zr 7.88 5.47 10.01", "O 8.08 0.02 9.73", "O 2.48 3.77 9.68", "O -3.20 7.45 9.67", "O 3.25 7.31 9.49", "O -2.32 11.08 9.40", "O 8.99 3.65 9.40", "O 0.44 10.22 9.20", "O -0.25 2.72 9.19", "O 6.15 6.57 9.14", "O 5.22 10.29 8.47", "O 4.55 2.92 8.46"]}, "run_times": ["r²SCAN+rVV10 relaxation of the starting surface in our DFT code, with other functionals' single points (126 atoms): 609 s on 16 vCPUs (AMD EPYC).", "r²SCAN+rVV10 relaxations of a gas in our DFT code, with other functionals' single points, 5 runs (2 to 3 atoms): 29 to 1,851 s each on 8 vCPUs (AMD EPYC).", "r²SCAN+rVV10 relaxations with the treatment undone, in our DFT code (126 atoms): 1,181 s on 16 vCPUs (AMD EPYC).", "HSE06 single points in our DFT code, from r²SCAN+rVV10's states, 2 runs (125 to 126 atoms): 54 to 61 s each on one H200.", "basin hopping on the learned potentials PET-MAD-XS and PET-MAD-S (1.6), 2 runs (125 atoms): 1,474 to 1,613 s each on 16 vCPUs (AMD EPYC, Intel Xeon).", "r²SCAN+rVV10 relaxations of a coverage's candidates in our DFT code, with other functionals' single points (125 atoms): 3,076 s on 16 vCPUs (AMD EPYC).", "relaxations with a learned potential, and not DFT, 2 runs (125 atoms): 1 to 2 s each on one shared H100.", "a look for atoms to remove, on the learned potential PET-MAD-S (1.6): 2 s on 16 vCPUs (AMD EPYC)."]}